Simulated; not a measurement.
{"formula": "Li2RuCdH6", "space_group": "Cm", "property": "band gap", "method": {"name": "HSE06, without phonons or spin–orbit coupling, but for the values that name the coupling", "program": "dft", "known_error": "In our tests on 13 compounds of Ru, Rh or Os without moments, to which it gave under 2.3 eV, HSE06's gap was always wider than the measured one, by 0.35 eV on average."}, "notes": ["If this gap lies between the filled and the empty d levels of Ru, excitations within that shell can absorb light far below it.", "Coordinates of k are in the reciprocal axes of the conventional cell."], "values": {"band_gap_eV": 3.79, "gap_type": "indirect", "valence_top_at": "Γ", "conduction_bottom_at": "zone-boundary point k = (0.5, 0.5, −0.5)", "least_direct_gap_eV": 4.29, "least_direct_gap_at": "zone-boundary point k = (0.5, 0.5, −0.5)", "band_gap_with_spin_orbit_eV": 3.78}, "structure": {"cell": {"a": 6.802, "b": 7.788, "c": 5.23, "beta": 104.77}, "sites": [["Li", "4b", 0, 0.2472, 0], ["Ru", "2a", 0.2514, 0, 0.9943], ["Cd", "2a", 0.2868, 0, 0.5062], ["H", "2a", 0.0101, 0, 0.0269], ["H", "2a", 0.5004, 0, 0.9885], ["H", "4b", 0.1738, 0.1586, 0.768], ["H", "4b", 0.3019, 0.1736, 0.1995]], "relaxed_in": "r²SCAN", "starting_structure": "a calculated one from the Alexandria database"}, "ground_state": {"method": "r²SCAN", "program": "dft", "energy_above_hull_meV_per_atom": 15, "band_gap_eV": 2.81, "magnetic_order": "none"}, "notes_on_the_results": {"notes": ["The gap with spin–orbit coupling is HSE06's, less the 0.01 eV that the coupling takes from the gap in r²SCAN on this structure.", "The remaining notes are on the crystal's structure and ground state.", "The crystal's relaxation began in space group P1 with 10 atoms in the primitive cell, and ended within 0.03 Å of the higher symmetry of space group Cm."]}, "run_times": {"this_property": ["HSE06 single point with band energies (10 atoms, 75 k-points, bands at 7 k-points): 14 s on 16 vCPUs (Intel Xeon).", "r²SCAN+SOC single point with band energies (10 atoms, 75 k-points, with a search for the band edges over many further k-points): 18 s on 16 vCPUs (Intel Xeon).", "Together these used 8.5 vCPU-minutes.", "Of these, the runs added for a study of the band edges with spin–orbit coupling (methods run: r²SCAN+SOC) used 4.8 vCPU-minutes.", "A calculation may also rest on runs that weren't added for it."]}}